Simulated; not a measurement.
{"formula": "TiW", "space_group": "P2_1/m", "property": "surface energy and work function", "of": {"face": "(0 0 1)", "termination": "Ti, with W at 1.33 Å beneath it as cut"}, "method": {"name": "r²SCAN on a slab", "program": "dft"}, "notes": ["The cut breaks 32.3 Ti–Ti (2.80 to 3.12 Å) and 32.3 Ti–W (2.75 to 3.28 Å) bonds per nm², for the two new faces together.", "The slab is bare and stoichiometric. A learned potential (PET-OMat) chose its cut and starting positions, from which r²SCAN relaxed it.", "The values leave out spin–orbit coupling."], "caution": "Some of these results are doubtful; see the notes after them.", "structure": {"cell": {"a": 2.747, "b": 4.503, "c": 5.299, "beta": 100.42}, "sites": [["Ti", "2e", 0.1435, 0.25, 0.3751], ["W", "2e", 0.6064, 0.25, 0.8809]], "relaxed_in": "r²SCAN", "starting_structure": "a calculated one from the Alexandria database", "slab": {"atoms": 12, "thickness_A": 15.6, "surface_cell": {"a": 2.75, "b": 4.5, "gamma": 90.0}}}, "values": {"surface_energy_J_per_m2": null, "work_function_eV": null}, "ground_state": {"method": "r²SCAN", "program": "dft", "energy_above_hull_meV_per_atom": 48, "magnetic_order": "antiferromagnetic", "kind_of_order_is_decided_in_this_method": false}, "notes_on_the_results": {"notes": ["The slab, or the cell that it's set against, may not have kept the crystal's state of spins and orbitals. So its figures are unreliable, and none is given as a value.", "The remaining notes are on the crystal's structure and ground state.", "The magnetic order is undecided, since the lowest states are too close to rank with confidence. DFT often gives a metal weak moments that the real one lacks, so this one's may not be real."], "on_the_method": {"known_error": "None applies, since it gives no value."}}, "run_times": {"this_property": ["The learned potential PET-OMat, first guess at the structure, which DFT may not use (4 atoms): 8 s on 4 vCPUs (AMD EPYC).", "The learned potential PET-OMat, screening and relaxations of candidate slabs, 3 runs (at most 96 atoms): from 17 s (1 face) to 63 s (14 faces) on 16 vCPUs, summing to 98 s.", "r²SCAN relaxation in a fixed cell, 3 runs (spin-polarised, cell with vacuum, 5 steps): from 70 s (12 atoms, 112 k-points) to 3.7 min (16 atoms, 84 k-points) on 16 vCPUs (Intel Xeon), summing to 7.0 min.", "r²SCAN single point, 6 runs (spin-polarised): from 29 s (4 atoms, 3,300 k-points) to 2.8 min (16 atoms, 160 k-points, cell with vacuum) on 16 vCPUs, summing to 9.6 min.", "Together these used 4.9 vCPU-hours.", "These runs were for 3 cuts of its faces together."]}}